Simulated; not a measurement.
{"material": "amorphous SiO₂/largely crystalline HfO₂ with an oxide layer of 50% Lu and 50% Mo", "family": "dipole layers between amorphous silica and largely crystalline hafnia", "design": {"dopant": "Lu", "codopant": "Mo", "share": 50}, "added_cations_1e14_per_cm2": {"Lu": 3.63, "Mo": 3.63}, "method": "Learned potentials made this structure. NEP89 quenched the two films, and PET-MAD relaxed them, and then, with every mass set to 25 u, melted the middle of the stack at 5000 K, held it at 3200 K for 4.5 ps, cooled it to 1400 K in 9 ps and then to 100 K, and relaxed it. r²SCAN at 500 eV (PAW, Γ point, dipole correction) then relaxed it for up to 12 steps, towards 0.12 eV/Å. Atoms tagged 0 stayed where the potentials put them, and those tagged 2 moved as one body. The undoped stacks' and crystalline oxides' values were calculated beforehand in the DFT code, with the same PAW files. A threshold shift is the vacuum step of a blank, which is the same stack with a layer of HfO₂, less this stack's.", "check_against_measurements": "This method missed its check: for six elements, differences between mean shifts were 0.32 V off, where 0.25 was allowed and predicting no change gives 0.44. That supports a large change's direction, and not its size. The other quantities are unchecked. No measured shift was compared for Lu. No measured shift was compared for Mo.", "limits": "There is no silicon channel, gate metal or fixed charge, and the layer was put at the interface by hand. The potentials have no explicit long-range electrostatics. PET-MAD's energies favour large dipoles more than r²SCAN's do, so it probably exaggerates differences between layers. The slab's free faces can set its gap. The melt's height is fixed by an assumed volume for each oxide, which the added thickness mostly repeats.", "note": "This is one small glass. Its step scatters from glass to glass by 0.6 to 1.2 V, depending on the layer, so only the mean of many is a prediction. A state's shares are as the DFT code divides it among the atoms, and another division would give other shares.", "zero_of_the_shifts": "The blank only adds HfO₂ to HfO₂, which should shift nothing, yet its vacuum step lies 0.26 ± 0.05 V from that of the stack with no layer, for an unknown cause. So the zero of these shifts is unsure by about that much, and those from the blank were mostly more negative than the measured ones. This layer's mean shift is negative from the blank and positive from the stack with no layer, so the calculation doesn't show which way it moves a threshold.", "threshold_shift_of_all_cells_V": {"mean": -0.122, "standard_error": 0.081, "cells": 127, "mean_from_the_stack_with_no_layer": 0.147}, "left_out_of_the_mean_because": "the gap was under 0.2 eV", "r2SCAN": {"vacuum_step_hafnia_less_silica_eV": -2.827, "slab_gap_eV": 0.028, "highest_filled_state_shares": {"O": 0.95, "Si": 0.04, "Hf": 0.0, "Mo": 0.0, "Lu": 0.0}, "lowest_empty_state_shares": {"O": 0.37, "Si": 0.01, "Hf": 0.03, "Mo": 0.58, "Lu": 0.01}, "threshold_shift_V": 1.458, "largest_force_left_eV_per_angstrom": 0.105, "dopants": {"Lu": {"effective_coordination_number": 4.98, "oxygen_bond_angstrom": 2.172, "share_of_its_oxygens_on_Si": 0.19, "share_of_its_oxygens_on_Hf": 0.56}, "Mo": {"effective_coordination_number": 3.89, "oxygen_bond_angstrom": 1.783, "share_of_its_oxygens_on_Si": 0.24, "share_of_its_oxygens_on_Hf": 0.35}}, "Si_O_Si_bridges": 44, "oxygens_on_one_Si": 8, "O_O_bonds": 0}, "structure_from_the_learned_potentials": {"cell_angstrom": [10.5, 10.5, 30.0], "elements": "O O Si O O O O Si Si O O Si O O O Si O O Si Si Si O O Si O O O Si O O Si Si O O O O O Si Si O O O Si Si O O Si O O Si O O O O O O O O O Si O Si Si O O O O Si Si O O Si Hf O O O Hf Hf O O O Hf O Hf O Hf Hf O O Hf Hf O O O O Hf O O O O Hf Hf O Hf Hf O O O O O O O O O Hf Hf Hf Hf O O O O O Hf O O Hf O O O O Hf O O O Hf Hf O O O Hf O O O O O O O O Mo Mo O O O O O O Lu O O Lu Lu O O O Lu Mo Mo O O", "tags": "10001011101011000110110111110011001110110101000100010101111001010000100011221212111121222222212221121212211211221112122212211111111212221122122111111111111111111111111111", "positions_angstrom": [[9.623, 2.303, 10.947], [0.514, 7.755, 8.064], [7.578, 5.099, 6.102], [5.448, 2.96, 7.456], [10.073, 9.307, 13.442], [6.96, 9.418, 5.885], [9.748, 4.503, 15.57], [8.626, 3.408, 11.593], [2.713, 0.483, 9.529], [1.35, 4.02, 5.518], [2.189, 9.547, 12.756], [0.034, 3.964, 6.502], [1.258, 1.068, 10.061], [1.243, 0.132, 14.963], [3.249, 5.728, 5.748], [6.077, 6.374, 8.356], [7.47, 6.648, 5.528], [9.84, 6.219, 9.759], [10.109, 0.945, 10.17], [3.808, 7.034, 6.512], [5.776, 3.64, 11.083], [7.334, 3.597, 10.612], [5.039, 7.69, 5.684], [6.601, 2.432, 13.57], [0.962, 6.447, 11.853], [9.064, 7.549, 11.837], [9.645, 10.133, 11.03], [5.26, 6.454, 11.407], [6.71, 7.757, 7.789], [0.316, 5.029, 7.694], [9.063, 9.138, 12.173], [3.485, 10.44, 12.376], [4.504, 6.445, 7.886], [2.979, 3.756, 7.589], [6.038, 3.386, 14.822], [3.573, 10.458, 10.792], [9.355, 4.83, 11.88], [4.164, 3.02, 8.413], [9.899, 6.262, 11.362], [7.533, 9.493, 12.552], [4.05, 3.232, 5.265], [1.951, 5.94, 9.494], [5.555, 2.891, 5.85], [1.101, 9.434, 13.941], [9.461, 0.794, 8.696], [3.743, 1.508, 8.822], [9.966, 0.881, 7.167], [4.848, 9.886, 13.004], [0.534, 10.145, 6.854], [2.902, 4.169, 5.998], [2.411, 9.718, 8.594], [6.03, 6.443, 9.977], [6.595, 4.036, 5.338], [5.519, 4.969, 11.988], [0.008, 2.388, 6.89], [6.75, 0.997, 14.206], [5.827, 7.532, 12.449], [2.324, 4.254, 11.58], [3.635, 6.629, 11.351], [0.559, 6.25, 8.705], [9.084, 4.483, 5.937], [6.152, 8.928, 13.224], [1.488, 8.949, 7.508], [4.71, 3.647, 9.856], [8.576, 0.774, 6.357], [6.12, 1.372, 5.675], [6.996, 5.216, 7.638], [7.029, 0.372, 6.611], [2.26, 5.847, 11.07], [2.605, 8.134, 6.622], [6.599, 0.377, 8.236], [6.583, 7.89, 6.165], [1.651, 1.953, 19.011], [8.107, 9.088, 21.088], [6.4, 5.53, 24.726], [1.481, 0.282, 22.92], [4.121, 3.727, 20.557], [2.592, 9.029, 23.202], [1.823, 6.029, 16.972], [9.258, 3.781, 22.722], [5.37, 8.973, 20.863], [1.647, 5.668, 19.291], [0.188, 9.063, 21.012], [9.377, 3.791, 20.622], [3.958, 2.032, 24.691], [1.638, 9.01, 19.526], [0.006, 0.279, 24.308], [4.011, 0.283, 22.726], [9.206, 2.032, 24.682], [2.595, 2.032, 23.211], [7.842, 5.53, 23.199], [9.205, 5.535, 24.678], [6.402, 9.025, 24.727], [2.877, 2.019, 21.029], [1.149, 2.03, 24.735], [5.257, 0.277, 24.312], [4.008, 3.779, 22.727], [5.471, 3.608, 18.736], [0.894, 2.187, 17.282], [6.727, 3.778, 22.92], [4.325, 7.225, 20.6], [5.255, 7.277, 24.305], [5.391, 2.074, 20.765], [5.256, 3.778, 24.312], [7.844, 2.029, 23.204], [8.154, 5.598, 20.976], [2.836, 5.554, 21.016], [1.478, 3.78, 22.921], [1.455, 8.896, 17.288], [0.188, 5.392, 20.716], [9.256, 7.279, 22.715], [6.728, 0.279, 22.917], [0.089, 2.125, 20.273], [5.609, 0.213, 19.032], [6.805, 1.96, 19.291], [0.003, 3.78, 24.31], [6.813, 9.049, 19.428], [2.592, 5.532, 23.205], [1.148, 5.533, 24.729], [9.26, 0.284, 22.72], [7.277, 8.921, 17.292], [4.006, 7.278, 22.721], [6.401, 2.026, 24.731], [4.235, 0.295, 20.61], [5.311, 5.433, 20.704], [2.78, 0.253, 19.121], [9.47, 0.256, 20.602], [8.135, 1.951, 21.059], [0.457, 7.373, 19.135], [8.496, 7.748, 19.027], [3.9, 2.696, 16.564], [0.003, 7.28, 24.302], [2.91, 9.04, 21.095], [1.475, 7.28, 22.91], [3.958, 9.028, 24.677], [7.842, 9.029, 23.197], [9.415, 9.117, 17.582], [9.119, 0.084, 16.24], [6.726, 7.279, 22.91], [1.15, 9.027, 24.727], [9.583, 7.282, 20.665], [9.207, 9.031, 24.672], [3.956, 5.533, 24.682], [0.102, 10.284, 18.846], [5.749, 7.329, 18.844], [2.953, 7.32, 19.105], [8.073, 3.618, 19.137], [3.152, 1.492, 12.882], [6.347, 8.688, 14.829], [9.499, 5.609, 16.847], [2.348, 3.135, 13.068], [7.711, 5.74, 17.105], [5.18, 5.23, 16.677], [6.649, 2.039, 17.115], [8.074, 2.94, 13.062], [3.918, 7.883, 16.273], [8.147, 0.219, 19.033], [0.019, 1.651, 15.566], [1.525, 7.96, 14.663], [9.85, 7.364, 16.457], [7.009, 0.149, 16.028], [6.822, 5.403, 19.228], [3.142, 4.028, 14.238], [0.775, 2.787, 13.737], [2.575, 3.792, 19.107], [6.009, 7.306, 16.542], [2.189, 7.622, 16.322], [5.398, 3.45, 16.598], [5.624, 2.487, 12.246], [10.307, 4.881, 18.262]]}, "structure_after_r2SCAN": {"cell_angstrom": [10.5, 10.5, 30.0], "elements": "O O Si O O O O Si Si O O Si O O O Si O O Si Si Si O O Si O O O Si O O Si Si O O O O O Si Si O O O Si Si O O Si O O Si O O O O O O O O O Si O Si Si O O O O Si Si O O Si Hf O O O Hf Hf O O O Hf O Hf O Hf Hf O O Hf Hf O O O O Hf O O O O Hf Hf O Hf Hf O O O O O O O O O Hf Hf Hf Hf O O O O O Hf O O Hf O O O O Hf O O O Hf Hf O O O Hf O O O O O O O O Mo Mo O O O O O O Lu O O Lu Lu O O O Lu Mo Mo O O", "tags": "10001011101011000110110111110011001110110101000100010101111001010000100011221212111121222222212221121212211211221112122212211111111212221122122111111111111111111111111111", "positions_angstrom": [[9.631, 2.255, 10.966], [0.514, 7.755, 8.064], [7.578, 5.099, 6.102], [5.448, 2.96, 7.456], [10.099, 9.311, 13.437], [6.96, 9.418, 5.885], [9.773, 4.527, 15.502], [8.627, 3.368, 11.578], [2.724, 0.478, 9.521], [1.35, 4.02, 5.518], [2.202, 9.518, 12.725], [0.034, 3.964, 6.502], [1.273, 1.056, 10.078], [1.291, 0.094, 14.957], [3.249, 5.728, 5.748], [6.077, 6.374, 8.356], [7.47, 6.648, 5.528], [9.856, 6.2, 9.775], [10.123, 0.914, 10.163], [3.808, 7.034, 6.512], [5.795, 3.613, 11.044], [7.352, 3.566, 10.583], [5.039, 7.69, 5.684], [6.574, 2.386, 13.51], [0.986, 6.371, 11.864], [9.111, 7.506, 11.877], [9.681, 10.085, 11.011], [5.278, 6.403, 11.4], [6.71, 7.757, 7.789], [0.316, 5.029, 7.694], [9.098, 9.105, 12.161], [3.502, 10.395, 12.336], [4.504, 6.445, 7.886], [2.979, 3.756, 7.589], [5.992, 3.33, 14.759], [3.596, 10.419, 10.759], [9.357, 4.787, 11.883], [4.164, 3.02, 8.413], [9.921, 6.214, 11.377], [7.564, 9.453, 12.529], [4.05, 3.232, 5.265], [1.959, 5.951, 9.482], [5.555, 2.891, 5.85], [1.137, 9.395, 13.928], [9.461, 0.794, 8.696], [3.743, 1.508, 8.822], [9.966, 0.881, 7.167], [4.86, 9.834, 12.962], [0.534, 10.145, 6.854], [2.902, 4.169, 5.998], [2.411, 9.718, 8.594], [6.037, 6.412, 9.974], [6.595, 4.036, 5.338], [5.559, 4.925, 11.985], [0.008, 2.388, 6.89], [6.703, 0.949, 14.143], [5.852, 7.485, 12.43], [2.334, 4.19, 11.51], [3.651, 6.561, 11.364], [0.559, 6.25, 8.705], [9.084, 4.483, 5.937], [6.173, 8.892, 13.172], [1.488, 8.949, 7.508], [4.707, 3.662, 9.845], [8.576, 0.774, 6.357], [6.12, 1.372, 5.675], [6.996, 5.216, 7.638], [7.029, 0.372, 6.611], [2.275, 5.8, 11.05], [2.605, 8.134, 6.622], [6.599, 0.377, 8.236], [6.583, 7.89, 6.165], [1.597, 1.88, 18.916], [8.059, 9.052, 21.014], [6.362, 5.479, 24.638], [1.443, 0.231, 22.832], [4.075, 3.663, 20.471], [2.554, 8.978, 23.114], [1.676, 5.963, 16.942], [9.22, 3.73, 22.633], [5.337, 8.917, 20.778], [1.606, 5.596, 19.205], [0.154, 9.021, 20.931], [9.351, 3.762, 20.516], [3.92, 1.981, 24.602], [1.609, 8.955, 19.438], [-0.032, 0.228, 24.219], [3.973, 0.232, 22.638], [9.168, 1.981, 24.593], [2.557, 1.981, 23.122], [7.804, 5.478, 23.11], [9.167, 5.484, 24.589], [6.363, 8.974, 24.638], [2.832, 1.957, 20.95], [1.111, 1.979, 24.646], [5.218, 0.226, 24.223], [3.97, 3.728, 22.638], [5.41, 3.522, 18.691], [0.842, 2.146, 17.194], [6.689, 3.727, 22.831], [4.3, 7.165, 20.501], [5.217, 7.226, 24.216], [5.35, 2.008, 20.714], [5.218, 3.727, 24.224], [7.806, 1.978, 23.116], [8.11, 5.561, 20.858], [2.805, 5.503, 20.928], [1.44, 3.729, 22.832], [1.4, 8.848, 17.242], [0.163, 5.341, 20.674], [9.218, 7.228, 22.627], [6.69, 0.228, 22.828], [0.044, 2.088, 20.183], [5.572, 0.163, 18.958], [6.766, 1.901, 19.236], [-0.035, 3.729, 24.221], [6.793, 9.005, 19.342], [2.554, 5.481, 23.116], [1.11, 5.482, 24.64], [9.222, 0.233, 22.631], [7.252, 8.884, 17.222], [3.968, 7.226, 22.632], [6.363, 1.975, 24.642], [4.198, 0.235, 20.523], [5.27, 5.367, 20.622], [2.753, 0.2, 19.038], [9.432, 0.218, 20.518], [8.094, 1.906, 20.984], [0.45, 7.3, 19.098], [8.536, 7.797, 18.946], [3.851, 2.648, 16.497], [-0.035, 7.228, 24.213], [2.876, 8.98, 21.008], [1.437, 7.229, 22.821], [3.92, 8.977, 24.588], [7.804, 8.978, 23.108], [9.425, 9.097, 17.486], [9.092, 0.081, 16.174], [6.688, 7.228, 22.821], [1.112, 8.976, 24.638], [9.558, 7.235, 20.582], [9.169, 8.98, 24.584], [3.918, 5.482, 24.594], [0.084, 10.266, 18.788], [5.75, 7.272, 18.78], [2.935, 7.256, 19.005], [8.027, 3.545, 19.05], [3.186, 1.446, 12.859], [6.35, 8.652, 14.776], [9.556, 5.608, 16.801], [2.372, 3.085, 13.0], [7.771, 5.74, 17.061], [5.244, 5.169, 16.684], [6.611, 1.99, 17.058], [8.057, 2.897, 13.042], [3.933, 7.777, 16.241], [8.111, 0.199, 18.961], [-0.0, 1.604, 15.455], [1.556, 7.931, 14.632], [9.834, 7.375, 16.377], [6.983, 0.106, 15.967], [6.752, 5.309, 19.109], [3.166, 3.984, 14.168], [0.792, 2.742, 13.659], [2.529, 3.715, 19.031], [6.027, 7.248, 16.463], [2.187, 7.552, 16.306], [5.364, 3.376, 16.53], [5.614, 2.443, 12.182], [10.255, 4.796, 18.254]]}, "run_times": ["melt and quench of 2 cells with the learned potential PET-MAD, 64 runs (170 atoms): 2,502 to 6,261 s each on 4 vCPUs (AMD EPYC, Intel Xeon).", "r²SCAN relaxation, 128 runs (170 atoms): 121 to 1,230 s each on 16 vCPUs (AMD EPYC, Intel Xeon).", "HSE06 single point, 4 runs (170 atoms): 420 to 879 s each on 16 vCPUs (AMD EPYC)."]}